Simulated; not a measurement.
{"formula": "Al5C3N", "space_group": "P6_3/mmc", "property": "point defect", "of": {"defect": "Mg on Al's site", "site": ["Al", "4f", "1/3", "2/3", 0.0479]}, "method": {"name": "HSE06 supercell at one k-point, with the atoms held where r²SCAN left them after a search in PBEsol, and corrected for its size", "program": "VASP 6.6.1, with our DFT code for the band gap and the permittivities, and pydefect 0.10.1 for the correction", "known_error": "Only two deep acceptors' levels were checked, which were 0.06 and 0.13 eV deeper than measured."}, "notes": ["The remaining notes are on the crystal's structure and ground state.", "A measured crystal that otherwise matches it is reported with a distortion to a lower symmetry, which the calculated one lacks.", "The gap in r²SCAN is typically 20 to 30% too narrow, by our tests."], "caution": "Some of these results are doubtful; see the notes after them.", "values": {"stable_charges": null, "transition_levels": null}, "structure": {"cell": {"a": 3.328, "c": 20.806}, "sites": [["Al", "2c", "1/3", "2/3", 0.25], ["Al", "4e", 0, 0, 0.1541], ["Al", "4f", "1/3", "2/3", 0.0479], ["C", "2a", 0, 0, 0], ["C", "4f", "1/3", "2/3", 0.14], ["N", "2b", 0, 0, 0.25]], "relaxed_in": "r²SCAN", "starting_structure": "a measured one from the Crystallography Open Database"}, "ground_state": {"method": "r²SCAN", "program": "our DFT code", "energy_above_hull_meV_per_atom": 47, "magnetic_order": "none"}, "notes_on_the_results": {"notes": ["Charges from +1 to −1 were calculated, in a supercell of 126 atoms whose images lie 8.8 Å apart. There, at one mean-value k-point, away from Γ, VASP relaxed eight defect structures with PBEsol, and then, with r²SCAN, the best at each charge that the defect held. A relaxation stops, often at its first step in the second functional, once it is predicted to gain under 4 meV more in the first or 8 meV in the second, and that gain is counted. One that runs out of steps may have up to 50 meV left. The size correction (after Kumagai and Oba) uses a static permittivity of 14 to 25 by axis. Of three sites it is on the one that is lowest at a charge of −1, by 0.20 and 1.75 eV in PBEsol. Its other charges were started only there, and on another site its levels may differ.", "VASP then ran HSE06 on three of the defect's structures and on the perfect cell, with the atoms held. Those are the states that were stable in r²SCAN or might become so, and the hybrid hasn't tested any other charge. The valence-band top is the perfect cell's highest level, moved by r²SCAN's step from its k-point to the true top, and the gap of 2.3 eV is HSE06's by our DFT code.", "Its levels in HSE06 aren't settled, since not every run finished soundly.", "Counting from the valence-band top, the study from r²SCAN's energies, in the same gap, has (0/−1) shallow, about 0.084 eV from the valence-band top by a hydrogen-like model.", "These further numbers aren't settled. By HSE06's own states, at 0 and −1, (0/−1) lies 0.17 eV above the valence-band top.", "The remaining notes are on the crystal's structure and ground state.", "The crystal's relaxation began in space group P6_3mc with 18 atoms in the primitive cell, and ended within 0.03 Å of the higher symmetry of space group P6_3/mmc."]}, "run_times": {"this_property": ["Our DFT code, r²SCAN single point (18 atoms, 98 k-points): 6 s on 4 vCPUs (AMD EPYC).", "Our DFT code, HSE06 single point with band energies (18 atoms, 98 k-points, bands at 1 k-point): 44 s on 16 vCPUs (AMD EPYC).", "Our DFT code, r²SCAN single point with band energies (18 atoms, 162 k-points, bands at 4 k-points): 10 s on 4 vCPUs (AMD EPYC).", "Our DFT code, r²SCAN DFPT Γ-point phonons, permittivity and Born charges with their ground state (18 atoms, 128 k-points, further k-points of its own for the field's response): 25 s on 16 vCPUs (AMD EPYC).", "pydefect, finite-size charge corrections, 11 runs: 2 to 4 s each on 4 vCPUs, summing to 26 s.", "Its runs, timed or not, include those on the perfect crystal, and the semilocal search for the defect's structures."]}}